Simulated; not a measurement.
{"film": "amorphous InGaZnO₄ (cooled at 3 K/ps)", "defect": "two H in an oxygen vacancy", "method": "Plane-wave PAW DFT in VASP 6.6.1, with the potentials In_d, Ga_d_GW, Zn, O and H, at 450 eV, in a periodic amorphous cell of about 72 metal atoms, made self-consistent at the one k-point (¼, ¼, ¼). Each run begins with a rough one in PBEsol, which in a charged cell gives a BRMIX warning, as it starts from neutral atoms. Every run is a single point at a structure that r²SCAN relaxed in our DFT code, in a cell that a learned potential had quenched. A defect's structure is a minimum from a search about one site. It needn't be the lowest there, nor its charge the stable one. The cell has one defect for about 100 O, and a uniform background cancels any charge. Its O are matched to the perfect film's by the least movement, which also names any vacant site, and a distance from the defect is from the nearest of that site and its H. r²SCAN and LAK are meta-GGAs, and HSE06 is a screened hybrid. A shift is a core electron's binding energy, as XPS sees it, less its element's mean in the perfect cell. An initial-state shift has no hole, and is that of the depth of r²SCAN's 1s level, for the metals too. A shift with the hole comes from the cost in total energy of taking an electron from one atom's O 1s, In 3d, Ga 2p or Zn 2p shell and out of the cell, while the valence electrons relax, without spin, and the atoms and the other core electrons are held. That cost less the 1s level's depth is set against its mean over eight O, or two atoms of that metal, drawn at random from the perfect cell, and the difference is added to the initial-state shift. A defect's cell is aligned with the perfect one on the levels of the half of the atoms that lie furthest from the defect. The atoms described are any hydroxyl's O, the nearest metal to any H on metal and, where electrons are trapped, the nearby metal or pair of metals whose spheres gain most s electrons in r²SCAN. Beside an H, those must also match the metals that hold the electrons in our DFT code. If that leaves no O or no metal, the most changed one is added, which is that within 4 Å whose 1s level the defect moves most, up or down. In, Ga and Zn count as bonded to O within 2.65, 2.35 and 2.5 Å, and to H within 2.45, 2.2 and 2.25, and H to O within 1.3.", "film's_making": "The film is modelled by 8 cubic, periodic and stoichiometric cells of 168 atoms, with no surface and no hydrogen of their own. A learned potential cooled each from a melt, at 3 K/ps from 1,900 to 700 K, at no pressure. r²SCAN relaxed the cells to zero pressure, though a cube keeps a shear stress of about 1 GPa, and aged them: it put a vacancy (neutral, and +2) or a proton at each O, or a hydride beside each metal atom, relaxed, undid that and relaxed again, and kept any form that was over 0.04 eV lower with no O–O or metal–metal bond. A wider search can still find lower ones. A sputtered or ALD film isn't made so, and its structure may differ.", "known_errors": "An initial-state shift can have the wrong sign beside a defect: in our first 450 or so defects, r²SCAN's hole added 0.4 to 1.0 eV at a hydroxyl, and took 0.3 to 1.0 eV from a metal with trapped electrons, 0.2 ± 0.1 from a hydride's metal and 0.1 ± 0.2 from an O beside a vacancy. Beside a charged defect that was alone, with no free carriers, the shifts would be roughly 0.2 eV higher for each positive charge and lower for each negative one, which can be 100% of them, and that isn't added. The few drawn atoms leave the zero of the shifts with a hole unsure by about 0.04 eV, or 8% of a shift of 0.5 eV. In five defects' cells, a cutoff of 600 eV or four k-points moved r²SCAN's shifts by at most 0.01 eV, or 2% of their mean size. Between gases, such shifts were within about 5% of those of PySCF with all electrons, though each metal had only two or three gases. No larger cell was tried, and no second code has repeated a film.", "lab_check": "Against hydroxyls' measured O 1s shifts in eight crystalline hydroxides and oxyhydroxides, r²SCAN's were 14% (0.16 eV) off on average, mostly too small, which passes our bar of 25%. LAK's and HSE06's were 12% off. In amorphous InGaZnO₄, ZnGa₂O₄ and ZnAl₂O₄, seven separations of O 1s from a metal's line, less the same in that metal's own oxide, were 92% (0.23 eV) off in r²SCAN, which misses that bar, though the sources themselves scatter by 0.1 to 0.3 eV. The shifts of metal–metal bonds in GaSe and InSe had the right sign and were 33% too small, but are too few for a test. No shift at a vacancy or a hydride was checked.", "series": "XPS shifts: pairs of H in oxygen vacancies in amorphous InGaZnO₄ (cooled at 3 K/ps)", "cell": {"name": "cell 5, site 91", "atoms_with_no_defect": "In24 Ga24 Zn24 O96", "side_Å": 12.88, "film's_density_g/cm³": 5.88}, "charge": "+2", "hydrogen_is": "one H on metal and a hydroxyl", "metals_about_the_vacant_site_in_the_perfect_film": "InGaZn", "atoms_within_4_Å_of_the_defect_or_described_below,_by_their_numbers_in_this_cell,_xyz_in_Å": "the vacant site: 0.57 0.03 0.43; H 167: 0.00 0.00 0.00; H 168: -1.36 3.48 -0.40; O 141: -1.67 2.57 -0.43; Ga 33: -1.21 -0.96 0.62; In 12: 1.01 1.69 -0.53; O 145: 0.32 2.24 1.45; O 127: -0.25 5.59 -1.04; Zn 49: 1.38 1.06 2.54; Zn 62: -3.54 2.52 -1.18; Zn 53: -2.24 1.81 1.28; O 105: 2.50 0.25 -1.47; O 159: -0.44 -2.54 1.09; O 130: -2.80 5.68 0.71; O 166: -2.08 -0.05 1.98; Zn 57: 1.50 -1.94 2.34; Zn 48: -0.89 6.10 0.78; O 125: -2.60 -1.17 -0.58; O 147: 0.93 -2.10 -1.80; Ga 42: 2.56 -1.56 -1.03; O 123: 0.59 -0.42 3.35; O 104: 0.57 2.42 -2.38; Zn 68: -0.87 3.36 -3.33; O 103: -2.75 3.20 -3.14; O 82: 2.26 -2.70 0.44; O 107: -0.96 4.99 2.50; Ga 26: 0.50 3.89 2.38; O 144: -1.08 0.02 -3.27; Ga 37: 0.22 -1.23 -3.22; Ga 31: -3.53 4.69 2.06; O 98: -3.17 2.92 2.57; O 93: -4.12 1.44 0.41; O 111: -4.69 4.12 -1.50; O 138: 2.99 2.63 -0.37; Zn 59: -2.71 -0.59 -2.47; O 139: 3.13 1.76 2.62; O 84: 4.40 -0.24 0.41; O 134: 1.78 4.74 1.43; In 11: 0.47 -3.79 -0.59; In 1: -4.13 6.19 -0.71; In 15: -1.28 -5.97 -2.36", "atoms": [{"line": "O 1s of atom 141", "is": "a hydroxyl's O", "neighbours_(and_how_many_O_each_metal_has)": "Zn at 1.96 Å (4 O), Zn at 2.01 Å (5 O); H at 0.968 Å", "from_the_defect_Å": 0.97, "in_the_perfect_film": "Zn at 2.00 Å (5 O), Zn at 2.02 Å (5 O), Zn at 2.05 Å (4 O), In at 2.18 Å (5 O)", "moved_from_there_Å": 0.78, "initial-state_shift_in_r²SCAN_eV": 0.45, "of_which_the_change_from_the_perfect_film_eV": 0.65, "shift_with_the_hole_eV": {"r²SCAN": 1.13, "LAK": 1.25, "HSE06": 1.12}}, {"line": "Ga 2p of atom 33", "is": "the nearest metal to an H on metal", "neighbours": "O at 1.82, 1.85 and 1.85 Å; H at 1.66 Å; nearest metal Zn at 3.02 Å", "from_the_defect_Å": 1.66, "in_the_perfect_film": "O at 1.83, 1.87, 1.88 and 1.88 Å; nearest metal Zn at 2.99 Å", "moved_from_there_Å": 0.22, "initial-state_shift_in_r²SCAN_eV": 0.62, "of_which_the_change_from_the_perfect_film_eV": 0.42, "shift_with_the_hole_eV": {"r²SCAN": 0.36, "LAK": 0.38, "HSE06": 0.4}}], "other_atoms_within_4_Å": {"columns": "the atom (and its neighbours), its distance from the defect in Å, its initial-state shift in r²SCAN, and the change in that from the perfect film, in eV", "rows": ["In 12 (4 O and 1 H, was 5 O) 1.96 1.10 0.66", "O 145 (InGaZn, was InGaZn2) 2.45 0.64 0.34", "O 127 (InGaZn) 2.46 0.00 0.04", "Zn 49 (3 O, was 4 O) 2.48 1.16 0.88", "Zn 62 (5 O) 2.51 -0.16 -0.25", "Zn 53 (4 O, was 5 O) 2.53 0.12 0.21", "O 105 (InGaZn, was Ga2Zn) 2.72 0.13 0.52", "O 159 (InGa2Zn) 2.80 0.48 0.19", "O 130 (InGaZn) 2.85 0.31 0.00", "O 166 (InGaZn, was In2GaZn) 2.87 0.56 0.17", "Zn 57 (5 O) 2.90 0.26 0.09", "Zn 48 (4 O) 2.90 0.15 0.01", "O 125 (InGaZn2) 2.91 0.41 0.08", "O 147 (InGa2) 2.92 0.37 0.12", "Ga 42 (4 O) 2.94 0.35 0.08", "O 123 (InZn3) 2.95 0.62 0.39", "O 104 (InGaZn) 2.96 0.25 -0.03", "Zn 68 (4 O) 2.98 0.31 0.05", "O 103 (Ga2Zn2) 3.10 0.06 0.02", "O 82 (In2GaZn) 3.21 0.15 0.22", "O 107 (InGaZn) 3.29 0.15 0.15", "Ga 26 (4 O) 3.36 -0.05 0.26", "O 144 (GaZn2) 3.45 -0.10 -0.10", "Ga 37 (4 O) 3.46 0.05 0.07", "Ga 31 (4 O) 3.49 0.13 0.04", "O 98 (In2GaZn, was InGaZn) 3.52 0.22 0.17", "O 93 (In2Zn2) 3.53 -0.41 0.06", "O 111 (In2GaZn) 3.57 0.09 -0.10", "O 138 (In2GaZn) 3.64 0.73 0.35", "Zn 59 (4 O) 3.71 0.14 -0.01", "O 139 (InGaZn) 3.79 0.27 0.23", "O 84 (InGa2) 3.84 0.39 0.13", "O 134 (InGaZn) 3.84 -0.35 0.07", "In 11 (6 O) 3.87 0.14 0.06", "In 1 (5 O) 3.89 0.04 0.04", "In 15 (5 O) 3.95 0.01 -0.06"]}, "initial-state_shifts_in_r²SCAN_of_the_cell's_94_O_other_than_a_hydroxyl's": {"mean_change_from_the_perfect_film_of_the_21_within_4_Å_eV": 0.14, "greatest_eV": {"here": 0.94, "at_the_same_sites_in_the_perfect_film": 0.79}, "number_over_+0.8_eV": {"here": 1, "at_the_same_sites_in_the_perfect_film": 0}}, "rough_addition_to_the_shifts_beside_the_defect_if_it_were_alone,_with_no_background_or_free_carriers,_as_a_point_charge_in_the_film's_calculated_static_permittivity_eV": 0.41, "mean_seconds_for_one_hole_on_16_vCPUs,_with_the_last_two_starting_from_r²SCAN's_orbitals": {"the start in PBEsol": 300, "r²SCAN": 480, "LAK": 560, "HSE06": 3044}, "run_times": ["r²SCAN ground state, with core levels and field gradients, in VASP, 2 runs (168 to 169 atoms): 610 to 863 s each on 16 vCPUs (AMD EPYC, Intel Xeon).", "single points with a core hole in r²SCAN, then LAK, then HSE06, in VASP, 2 runs (169 atoms): 3,871 to 4,900 s each on 16 vCPUs (AMD EPYC, Intel Xeon).", "LAK ground state, with core levels and field gradients, in VASP (169 atoms): 1,045 s on 16 vCPUs (AMD EPYC).", "HSE06 ground state, with core levels and field gradients, in VASP (169 atoms): 3,105 s on 16 vCPUs (Intel Xeon)."]}